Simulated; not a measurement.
{"formula": "GeSb2Te4", "space_group": "R3m", "property": "orbital make-up of the electronic states", "method": {"name": "r²SCAN+rVV10, with Löwdin's projections of the states", "program": "our DFT code", "known_error": "In our tests on 61 crystals, our DFT code and VASP agreed within 0.05 eV on a centre and 1 point on a share nine times in ten, but another choice of orbitals often changes a share by 10 to 60% of itself, and typically moves a centre by 0.1 eV, or by 0.3 for an early metal's d and 0.7 for a metal's p."}, "notes": ["Our DFT code projects the states on free atoms' orbitals, made orthogonal by Löwdin's method, and our own script averages over energy, so counts and shares are approximate.", "A shell's centre is the mean energy of the middle 80% of its filled states, over all its element's atoms, and its marks are the means around their 10% and 90% points. Its count includes its share of the bonds, so a formally empty shell has one too.", "Energies are from the valence-band top, and states are counted down to −17 eV. A shell may have gaps between its marks, so its centre is a mean and needn't be a level. Weight in a distant band can pull a mark far out, and the centre too.", "The shares of the highest filled and the lowest empty state are means over any states that are degenerate with them. Those within 0.3 eV can differ, since a flatter band nearby can outweigh that state.", "The rest of the states lies in shells that aren't named, such as most elements' outer s, or in no orbital, as between the atoms.", "These states are calculated without spin–orbit coupling, which would split Sb 5p and Te 5p, and could mix or swap the make-up of the band edges.", "The remaining notes are on the crystal's structure and ground state.", "Without spin–orbit coupling, a narrow gap in r²SCAN+rVV10 of a compound of Sb, Te, Hg or Tl can be too wide as well as too narrow.", "With spin–orbit coupling a gap in r²SCAN+rVV10 is usually too narrow, so it needn't be nearer the real one than the gap without."], "caution": "The crystal's structure or ground state is in some doubt; see the notes after the results.", "structure": {"cell": {"a": 4.243, "c": 41.948}, "sites": [["Ge", "3a", 0, 0, 0], ["Sb", "3a", 0, 0, 0.1452], ["Sb", "3a", 0, 0, 0.5739], ["Te", "3a", 0, 0, 0.2821], ["Te", "3a", 0, 0, 0.4379], ["Te", "3a", 0, 0, 0.7], ["Te", "3a", 0, 0, 0.8603]], "relaxed_in": "r²SCAN+rVV10", "starting_structure": "a calculated one from the Materials Project"}, "values": {"filled_shells": {"Ge 4s": {"electrons_per_atom": 1.8, "centre_eV": -7.66, "lower_mark_eV": -11.6, "upper_mark_eV": -1.5}, "Ge 4p": {"electrons_per_atom": 2.3, "centre_eV": null, "lower_mark_eV": null, "upper_mark_eV": -1.5}, "Sb 5s": {"electrons_per_atom": 1.9, "centre_eV": -9.37, "lower_mark_eV": -12.9, "upper_mark_eV": -2.4}, "Sb 5p": {"electrons_per_atom": 2.8, "centre_eV": null, "lower_mark_eV": null, "upper_mark_eV": -2.1}, "Te 5s": {"electrons_per_atom": 1.9, "centre_eV": -11.57, "lower_mark_eV": -13.0, "upper_mark_eV": -7.1}, "Te 5p": {"electrons_per_atom": 4.2, "centre_eV": -3.12, "lower_mark_eV": -6.6, "upper_mark_eV": -1.1}}, "shares_within_0.3_eV_of_the_valence_band_top_percent": {"Te 5p": 56, "Sb 5p": 20, "Ge 4s": 10, "Ge 4p": 4, "Te 5s": 4, "Sb 5s": 3, "the rest": 3}, "shares_within_0.3_eV_of_the_conduction_band_bottom_percent": {"Sb 5p": 50, "Te 5p": 30, "Ge 4p": 8, "Te 5s": 5, "Ge 4s": 2, "Sb 5s": 1, "the rest": 4}, "shares_of_the_highest_filled_state_percent": {"Te 5p": 43, "Sb 5p": 25, "Te 5s": 11, "Ge 4s": 11, "Ge 4p": 4, "Sb 5s": 3, "the rest": 3}, "shares_of_the_lowest_empty_state_percent": {"Sb 5p": 59, "Te 5p": 28, "Ge 4p": 7, "Te 5s": 2, "the rest": 4}}, "ground_state": {"method": "r²SCAN+rVV10", "program": "our DFT code", "energy_above_hull_meV_per_atom": 15, "magnetic_order": "none"}, "notes_on_the_results": {"notes": ["Part of Ge 4p lies far down, among the s bands, which pull its lower mark down to −10.5 eV, and can pull its centre too, which comes out at −3.84 eV, so neither is given as a value.", "Part of Sb 5p lies far down, among the s bands, which pull its lower mark down to −9.8 eV, and can pull its centre too, which comes out at −4.30 eV, so neither is given as a value.", "The remaining notes are on the crystal's structure and ground state.", "Another structure of this formula, one from Alexandria in space group R-3m, lies 7 meV per atom below the crystal."]}, "run_times": {"this_property": ["Our DFT code, r²SCAN+rVV10 single point with density of states (7 atoms, 8×8×8 k-mesh, 15×15×15 k-mesh for the density of states): 38 s on 16 vCPUs (AMD EPYC)."]}}